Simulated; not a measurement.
{"series": "on α-cristobalite SiO₂(101) with 4.9 single silanols per nm²: first MCl₅ binds at O–H and loses Cl as HCl; and in this step GeH₄ swaps H for the grafted group's Cl", "what_changes": "the central atom M", "about": "These values are gathered from the members' own records, and the series may have further members that aren't given here. A pair of members is compared in the methods that have both. The methods disagree on it if two put it in opposite orders, each by more than any stated margin, and it's otherwise too close to tell if one is within that margin. Signs are counted likewise. A percentage is null where the mean size is within the margin. Agreement between methods doesn't show that they're right.", "quantities": [{"quantity": "the barrier from the lowest earlier minimum on the surface to the saddle, in eV", "methods_and_checks": [{"for": ["Mo", "W"], "about": "Plane-wave PAW DFT on slabs in the DFT code, with no zero-point terms. A learned potential proposed the structures, r²SCAN+rVV10 converged them, and any other method is a single point on those. This sort of step hasn't been checked against measurements. Where 17 of our saddles' energies from the gas were set against experiments, mostly for small molecules on silicon and metals, r²SCAN+rVV10 was off by 0.38 eV on average (70% of their mean size), and too low in 16. On the same structures the error was 0.30 eV (55%) in rev-vdW-DF2, 0.28 eV (51%) in RPBE. RPBE has no dispersion term, so can put a state that dispersion binds, as it does a large adsorbed molecule, far too high. The methods' agreement is therefore also counted without it. A value “on a cluster” is a hybrid's on the slab, corrected to the named method on a cluster that is cut from it, and so isn't independent of that hybrid's."}, {"for": ["Ta"], "about": "Plane-wave PAW DFT on slabs in the DFT code, with no zero-point terms. A learned potential proposed the structures, r²SCAN+rVV10 converged them, and any other method is a single point on those. This sort of step hasn't been checked against measurements. Where 17 of our saddles' energies from the gas were set against experiments, mostly for small molecules on silicon and metals, r²SCAN+rVV10 was off by 0.38 eV on average (70% of their mean size), and too low in 16. On the same structures the error was 0.30 eV (55%) in rev-vdW-DF2, 0.28 eV (51%) in RPBE. RPBE has no dispersion term, so can put a state that dispersion binds, as it does a large adsorbed molecule, far too high. The methods' agreement is therefore also counted without it."}], "members": [{"member": "Mo", "r²SCAN+rVV10": 0.75, "CCSD(T) on a cluster": 0.79, "HSE06-D3(BJ)": 0.72, "rev-vdW-DF2": 0.74, "RPBE": 0.89, "ωB97M-V on a cluster": 0.77}, {"member": "Ta", "r²SCAN+rVV10": 1.12, "HSE06-D3(BJ)": 1.03, "rev-vdW-DF2": 1.07, "RPBE": 1.06, "ωB97M-V": 1.1}, {"member": "W", "r²SCAN+rVV10": 0.99, "HSE06-D3(BJ)": 0.94, "rev-vdW-DF2": 0.94, "RPBE": 0.79, "ωB97M-V on a cluster": 0.91}], "agreement": {"margin": 0.03, "all methods but CCSD(T) on a cluster and RPBE and ωB97M-V on a cluster": {"on_each_member's_sign": {"agree": 3, "disagree": 0}, "on_each_pair's_order": {"agree": 3, "disagree": 0}}, "all methods": {"on_each_member's_sign": {"agree": 3, "disagree": 0}, "on_each_pair's_order": {"agree": 2, "disagree": 1}}, "HSE06-D3(BJ) against r²SCAN+rVV10": {"on_each_member's_sign": {"agree": 3, "disagree": 0}, "on_each_pair's_order": {"agree": 3, "disagree": 0}, "mean_difference": -0.0567, "mean_absolute_difference_as_percent_of_the_mean_size": 5.9, "mean_absolute_difference_in_changes_between_members_as_percent_of_their_mean_size": 16.2}, "rev-vdW-DF2 against r²SCAN+rVV10": {"on_each_member's_sign": {"agree": 3, "disagree": 0}, "on_each_pair's_order": {"agree": 3, "disagree": 0}, "mean_difference": -0.0367, "mean_absolute_difference_as_percent_of_the_mean_size": 3.8, "mean_absolute_difference_in_changes_between_members_as_percent_of_their_mean_size": 10.8}, "RPBE against r²SCAN+rVV10": {"on_each_member's_sign": {"agree": 3, "disagree": 0}, "on_each_pair's_order": {"agree": 2, "disagree": 1}, "mean_difference": -0.04, "mean_absolute_difference_as_percent_of_the_mean_size": 14.0, "mean_absolute_difference_in_changes_between_members_as_percent_of_their_mean_size": 91.9}, "ωB97M-V on a cluster against r²SCAN+rVV10": {"on_each_member's_sign": {"agree": 2, "disagree": 0}, "on_each_pair's_order": {"agree": 1, "disagree": 0}, "mean_difference": -0.03, "mean_absolute_difference_as_percent_of_the_mean_size": 5.7, "mean_absolute_difference_in_changes_between_members_as_percent_of_their_mean_size": 41.7}}}, {"quantity": "the largest rise on the whole way from the reactants to the products, any desorption included, in eV", "methods_and_checks": [{"for": ["Mo", "W"], "about": "Plane-wave PAW DFT on slabs in the DFT code, with no zero-point terms. A learned potential proposed the structures, r²SCAN+rVV10 converged them, and any other method is a single point on those. This sort of step hasn't been checked against measurements. Where 17 of our saddles' energies from the gas were set against experiments, mostly for small molecules on silicon and metals, r²SCAN+rVV10 was off by 0.38 eV on average (70% of their mean size), and too low in 16. On the same structures the error was 0.30 eV (55%) in rev-vdW-DF2, 0.28 eV (51%) in RPBE. RPBE has no dispersion term, so can put a state that dispersion binds, as it does a large adsorbed molecule, far too high. The methods' agreement is therefore also counted without it. A value “on a cluster” is a hybrid's on the slab, corrected to the named method on a cluster that is cut from it, and so isn't independent of that hybrid's."}, {"for": ["Ta"], "about": "Plane-wave PAW DFT on slabs in the DFT code, with no zero-point terms. A learned potential proposed the structures, r²SCAN+rVV10 converged them, and any other method is a single point on those. This sort of step hasn't been checked against measurements. Where 17 of our saddles' energies from the gas were set against experiments, mostly for small molecules on silicon and metals, r²SCAN+rVV10 was off by 0.38 eV on average (70% of their mean size), and too low in 16. On the same structures the error was 0.30 eV (55%) in rev-vdW-DF2, 0.28 eV (51%) in RPBE. RPBE has no dispersion term, so can put a state that dispersion binds, as it does a large adsorbed molecule, far too high. The methods' agreement is therefore also counted without it."}], "members": [{"member": "Mo", "r²SCAN+rVV10": 0.75, "CCSD(T) on a cluster": 0.79, "HSE06-D3(BJ)": 0.72, "rev-vdW-DF2": 0.74, "RPBE": 1.15, "ωB97M-V on a cluster": 0.77}, {"member": "Ta", "r²SCAN+rVV10": 1.24, "HSE06-D3(BJ)": 1.12, "rev-vdW-DF2": 1.14, "RPBE": 1.13, "ωB97M-V": 1.14}, {"member": "W", "r²SCAN+rVV10": 0.99, "HSE06-D3(BJ)": 0.94, "rev-vdW-DF2": 0.94, "RPBE": 0.79, "ωB97M-V on a cluster": 0.91}], "agreement": {"margin": 0.03, "all methods but CCSD(T) on a cluster and RPBE and ωB97M-V on a cluster": {"on_each_member's_sign": {"agree": 3, "disagree": 0}, "on_each_pair's_order": {"agree": 3, "disagree": 0}}, "all methods": {"on_each_member's_sign": {"agree": 3, "disagree": 0}, "on_each_pair's_order": {"agree": 1, "disagree": 1, "too_close_to_tell": 1}}, "HSE06-D3(BJ) against r²SCAN+rVV10": {"on_each_member's_sign": {"agree": 3, "disagree": 0}, "on_each_pair's_order": {"agree": 3, "disagree": 0}, "mean_difference": -0.0667, "mean_absolute_difference_as_percent_of_the_mean_size": 6.7, "mean_absolute_difference_in_changes_between_members_as_percent_of_their_mean_size": 18.4}, "rev-vdW-DF2 against r²SCAN+rVV10": {"on_each_member's_sign": {"agree": 3, "disagree": 0}, "on_each_pair's_order": {"agree": 3, "disagree": 0}, "mean_difference": -0.0533, "mean_absolute_difference_as_percent_of_the_mean_size": 5.4, "mean_absolute_difference_in_changes_between_members_as_percent_of_their_mean_size": 18.4}, "RPBE against r²SCAN+rVV10": {"on_each_member's_sign": {"agree": 3, "disagree": 0}, "on_each_pair's_order": {"agree": 1, "disagree": 1, "too_close_to_tell": 1}, "mean_difference": 0.03, "mean_absolute_difference_as_percent_of_the_mean_size": 23.8, "mean_absolute_difference_in_changes_between_members_as_percent_of_their_mean_size": 122.4}, "ωB97M-V on a cluster against r²SCAN+rVV10": {"on_each_member's_sign": {"agree": 2, "disagree": 0}, "on_each_pair's_order": {"agree": 1, "disagree": 0}, "mean_difference": -0.03, "mean_absolute_difference_as_percent_of_the_mean_size": 5.7, "mean_absolute_difference_in_changes_between_members_as_percent_of_their_mean_size": 41.7}}}, {"quantity": "the saddle's energy from the gas, in eV", "methods_and_checks": [{"for": ["Mo", "W"], "about": "Plane-wave PAW DFT on slabs in the DFT code, with no zero-point terms. A learned potential proposed the structures, r²SCAN+rVV10 converged them, and any other method is a single point on those. This sort of step hasn't been checked against measurements. Where 17 of our saddles' energies from the gas were set against experiments, mostly for small molecules on silicon and metals, r²SCAN+rVV10 was off by 0.38 eV on average (70% of their mean size), and too low in 16. On the same structures the error was 0.30 eV (55%) in rev-vdW-DF2, 0.28 eV (51%) in RPBE. RPBE has no dispersion term, so can put a state that dispersion binds, as it does a large adsorbed molecule, far too high. The methods' agreement is therefore also counted without it. A value “on a cluster” is a hybrid's on the slab, corrected to the named method on a cluster that is cut from it, and so isn't independent of that hybrid's."}, {"for": ["Ta"], "about": "Plane-wave PAW DFT on slabs in the DFT code, with no zero-point terms. A learned potential proposed the structures, r²SCAN+rVV10 converged them, and any other method is a single point on those. This sort of step hasn't been checked against measurements. Where 17 of our saddles' energies from the gas were set against experiments, mostly for small molecules on silicon and metals, r²SCAN+rVV10 was off by 0.38 eV on average (70% of their mean size), and too low in 16. On the same structures the error was 0.30 eV (55%) in rev-vdW-DF2, 0.28 eV (51%) in RPBE. RPBE has no dispersion term, so can put a state that dispersion binds, as it does a large adsorbed molecule, far too high. The methods' agreement is therefore also counted without it."}], "members": [{"member": "Mo", "r²SCAN+rVV10": 0.58, "CCSD(T) on a cluster": 0.61, "HSE06-D3(BJ)": 0.53, "rev-vdW-DF2": 0.62, "RPBE": 1.15, "ωB97M-V on a cluster": 0.59}, {"member": "Ta", "r²SCAN+rVV10": 0.85, "HSE06-D3(BJ)": 0.66, "rev-vdW-DF2": 0.82, "RPBE": 1.13, "ωB97M-V": 0.79}, {"member": "W", "r²SCAN+rVV10": 0.7, "HSE06-D3(BJ)": 0.49, "rev-vdW-DF2": 0.67, "RPBE": 0.78, "ωB97M-V on a cluster": 0.59}], "agreement": {"margin": 0.03, "all methods but CCSD(T) on a cluster and RPBE and ωB97M-V on a cluster": {"on_each_member's_sign": {"agree": 3, "disagree": 0}, "on_each_pair's_order": {"agree": 2, "disagree": 1}}, "all methods": {"on_each_member's_sign": {"agree": 3, "disagree": 0}, "on_each_pair's_order": {"agree": 1, "disagree": 1, "too_close_to_tell": 1}}, "HSE06-D3(BJ) against r²SCAN+rVV10": {"on_each_member's_sign": {"agree": 3, "disagree": 0}, "on_each_pair's_order": {"agree": 2, "disagree": 1}, "mean_difference": -0.15, "mean_absolute_difference_as_percent_of_the_mean_size": 21.1, "mean_absolute_difference_in_changes_between_members_as_percent_of_their_mean_size": 59.3}, "rev-vdW-DF2 against r²SCAN+rVV10": {"on_each_member's_sign": {"agree": 3, "disagree": 0}, "on_each_pair's_order": {"agree": 3, "disagree": 0}, "mean_difference": -0.00667, "mean_absolute_difference_as_percent_of_the_mean_size": 4.7, "mean_absolute_difference_in_changes_between_members_as_percent_of_their_mean_size": 25.9}, "RPBE against r²SCAN+rVV10": {"on_each_member's_sign": {"agree": 3, "disagree": 0}, "on_each_pair's_order": {"agree": 1, "disagree": 1, "too_close_to_tell": 1}, "mean_difference": 0.31, "mean_absolute_difference_as_percent_of_the_mean_size": 43.7, "mean_absolute_difference_in_changes_between_members_as_percent_of_their_mean_size": 181.5}, "ωB97M-V on a cluster against r²SCAN+rVV10": {"on_each_member's_sign": {"agree": 2, "disagree": 0}, "on_each_pair's_order": {"agree": 0, "disagree": 0, "too_close_to_tell": 1}, "mean_difference": -0.05, "mean_absolute_difference_as_percent_of_the_mean_size": 9.4, "mean_absolute_difference_in_changes_between_members_as_percent_of_their_mean_size": 100.0}}}, {"quantity": "the adsorption energy, in eV"}, {"quantity": "the reaction energy, in eV", "methods_and_checks": [{"for": ["Mo", "W"], "about": "Plane-wave PAW DFT on slabs in the DFT code, with no zero-point terms. A learned potential proposed the structures, r²SCAN+rVV10 converged them, and any other method is a single point on those. This sort of step hasn't been checked against measurements. Where 17 of our saddles' energies from the gas were set against experiments, mostly for small molecules on silicon and metals, r²SCAN+rVV10 was off by 0.38 eV on average (70% of their mean size), and too low in 16. On the same structures the error was 0.30 eV (55%) in rev-vdW-DF2, 0.28 eV (51%) in RPBE. RPBE has no dispersion term, so can put a state that dispersion binds, as it does a large adsorbed molecule, far too high. The methods' agreement is therefore also counted without it. A value “on a cluster” is a hybrid's on the slab, corrected to the named method on a cluster that is cut from it, and so isn't independent of that hybrid's."}, {"for": ["Ta"], "about": "Plane-wave PAW DFT on slabs in the DFT code, with no zero-point terms. A learned potential proposed the structures, r²SCAN+rVV10 converged them, and any other method is a single point on those. This sort of step hasn't been checked against measurements. Where 17 of our saddles' energies from the gas were set against experiments, mostly for small molecules on silicon and metals, r²SCAN+rVV10 was off by 0.38 eV on average (70% of their mean size), and too low in 16. On the same structures the error was 0.30 eV (55%) in rev-vdW-DF2, 0.28 eV (51%) in RPBE. RPBE has no dispersion term, so can put a state that dispersion binds, as it does a large adsorbed molecule, far too high. The methods' agreement is therefore also counted without it."}], "members": [{"member": "Mo", "r²SCAN+rVV10": 0.39, "CCSD(T) on a cluster": 0.2, "HSE06-D3(BJ)": 0.24, "rev-vdW-DF2": 0.43, "RPBE": 0.16, "ωB97M-V on a cluster": 0.12}, {"member": "Ta", "note": "In RPBE another of its products lies lower.", "r²SCAN+rVV10": 0.77, "HSE06-D3(BJ)": 0.64, "rev-vdW-DF2": 0.72, "RPBE": 0.39, "ωB97M-V": 0.67}, {"member": "W", "r²SCAN+rVV10": 0.52, "HSE06-D3(BJ)": 0.28, "rev-vdW-DF2": 0.49, "RPBE": -0.17, "ωB97M-V on a cluster": 0.28}], "agreement": {"margin": 0.03, "all methods but CCSD(T) on a cluster and RPBE and ωB97M-V on a cluster": {"on_each_member's_sign": {"agree": 3, "disagree": 0}, "on_each_pair's_order": {"agree": 3, "disagree": 0}}, "all methods": {"on_each_member's_sign": {"agree": 2, "disagree": 1}, "on_each_pair's_order": {"agree": 2, "disagree": 1}}, "HSE06-D3(BJ) against r²SCAN+rVV10": {"on_each_member's_sign": {"agree": 3, "disagree": 0}, "on_each_pair's_order": {"agree": 3, "disagree": 0}, "mean_difference": -0.173, "mean_absolute_difference_as_percent_of_the_mean_size": 31.0, "mean_absolute_difference_in_changes_between_members_as_percent_of_their_mean_size": 28.9}, "rev-vdW-DF2 against r²SCAN+rVV10": {"on_each_member's_sign": {"agree": 3, "disagree": 0}, "on_each_pair's_order": {"agree": 3, "disagree": 0}, "mean_difference": -0.0133, "mean_absolute_difference_as_percent_of_the_mean_size": 7.1, "mean_absolute_difference_in_changes_between_members_as_percent_of_their_mean_size": 23.7}, "RPBE against r²SCAN+rVV10": {"on_each_member's_sign": {"agree": 2, "disagree": 1}, "on_each_pair's_order": {"agree": 2, "disagree": 1}, "mean_difference": -0.433, "mean_absolute_difference_as_percent_of_the_mean_size": 77.4, "mean_absolute_difference_in_changes_between_members_as_percent_of_their_mean_size": 121.1}, "ωB97M-V on a cluster against r²SCAN+rVV10": {"on_each_member's_sign": {"agree": 2, "disagree": 0}, "on_each_pair's_order": {"agree": 1, "disagree": 0}, "mean_difference": -0.255, "mean_absolute_difference_as_percent_of_the_mean_size": 56.0, "mean_absolute_difference_in_changes_between_members_as_percent_of_their_mean_size": 23.1}}}]}